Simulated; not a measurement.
{"formula": "Ca3LaP3", "space_group": "P2_13", "property": "phonon spectrum", "method": {"name": "harmonic phonons by finite displacements in r²SCAN", "program": "The DFT code for the forces and phonopy 4.13 for the interpolation, with our own scripts for the force constants and sums", "known_error": "In our tests of r²SCAN on insulators without moments, the highest optical frequency at Γ, without any longitudinal shift, was typically 1.3% from the measured one (91 crystals) and the entropy at 298 K 1.2% (62), with nine in ten within about 6 and 4%, but one soft polar mode was 30% too low."}, "notes": ["The force constants are from frozen waves at 4 distinct wavevectors, on a superlattice that is at least 17 Å across.", "The LO–TO splitting is from Born charges and ε∞ found by perturbation theory with r²SCAN.", "The optical frequencies at Γ are without the shift of the longitudinal modes.", "The sums over the modes are given whether or not the crystal survives to each temperature, and leave out anharmonicity and thermal expansion.", "An instability between the calculated wavevectors could be missed, as could a weak one to a uniform strain.", "The Debye temperature is that of a Debye spectrum with the same mean frequency, and can lie far from the usual one, which rests on the sound waves.", "The dispersion's lines are in the reciprocal axes of the conventional cell, and run from Γ up to the wave that doubles the primitive cell. A point with * is interpolated, which is least sure for the lowest branches, and can make a real mode imaginary. At ζ = 0 the longitudinal modes have their shift for that direction.", "The remaining notes are on the crystal's structure and ground state.", "The gap in r²SCAN is typically 20 to 30% too narrow, by our tests."], "structure": {"cell": {"a": 8.844}, "sites": [["Ca", "4a", 0.0648, 0.0648, 0.0648], ["Ca", "4a", 0.5688, 0.5688, 0.5688], ["Ca", "4a", 0.8123, 0.8123, 0.8123], ["La", "4a", 0.3151, 0.3151, 0.3151], ["P", "12b", 0.0002, 0.2501, 0.3761]], "relaxed_in": "r²SCAN", "starting_structure": "a calculated one from the Alexandria database"}, "values": {"has_imaginary_modes": false, "highest_frequency_cm-1": 328, "optical_frequencies_at_gamma_cm-1": [66, 66, 72, 72, 72, 83, 83, 83, 85, 95, 95, 107, 107, 107, 119, 119, 119, 128, 128, 128, 128, 136, 136, 136, 140, 140, 141, 154, 154, 154, 158, 158, 158, 173, 173, 173, 180, 188, 188, 188, 189, 189, 189, 189, 189, 196, 202, 202, 202, 212, 212, 212, 217, 217, 217, 226, 226, 232, 232, 232, 235, 235, 249, 257, 257, 257, 259, 259, 259, 260, 260, 263, 263, 263, 269, 278, 278, 278, 300, 300, 300], "highest_longitudinal_frequency_at_gamma_cm-1": 328, "frequencies_at_zone_boundary_cm-1": {"X": [48, 48, 50, 50, 69, 69, 79, 79, 87, 87, 94, 94, 101, 101, 113, 113, 115, 115, 118, 118, 127, 127, 129, 129, 137, 137, 142, 142, 150, 150, 151, 151, 160, 160, 163, 163, 165, 165, 171, 171, 175, 175, 183, 183, 185, 185, 192, 192, 197, 197, 203, 203, 210, 210, 212, 212, 213, 213, 228, 228, 234, 234, 238, 238, 247, 247, 248, 248, 254, 254, 261, 261, 267, 267, 269, 269, 271, 271, 279, 279, 303, 303, 319, 319], "M": [61, 61, 63, 63, 79, 79, 83, 83, 95, 95, 96, 96, 108, 108, 112, 112, 117, 117, 125, 125, 128, 128, 132, 132, 138, 138, 138, 138, 145, 145, 157, 157, 158, 158, 165, 165, 169, 169, 170, 170, 172, 172, 177, 177, 184, 184, 186, 186, 187, 187, 190, 190, 196, 196, 204, 204, 222, 222, 225, 225, 236, 236, 238, 238, 246, 246, 249, 249, 254, 254, 259, 259, 267, 267, 268, 268, 274, 274, 284, 284, 312, 312, 320, 320], "R": [81, 81, 81, 81, 83, 83, 83, 83, 99, 99, 99, 99, 117, 117, 117, 117, 119, 119, 119, 119, 131, 131, 131, 131, 143, 143, 143, 143, 145, 145, 145, 145, 147, 147, 147, 147, 172, 172, 172, 172, 183, 183, 183, 183, 189, 189, 189, 189, 193, 193, 193, 193, 194, 194, 194, 194, 197, 197, 197, 197, 241, 241, 241, 241, 248, 248, 248, 248, 259, 259, 259, 259, 262, 262, 262, 262, 288, 288, 288, 288, 318, 318, 318, 318]}, "dispersion_cm-1": {"(ζ, 0, 0)": {"ζ = 0": [0, 0, 0, 66, 66, 72, 72, 72, 83, 83, 83, 85, 95, 95, 107, 107, 108, 119, 119, 119, 128, 128, 128, 133, 136, 136, 140, 140, 141, 143, 154, 154, 157, 158, 158, 158, 173, 173, 176, 180, 188, 188, 188, 189, 189, 189, 189, 196, 200, 202, 202, 204, 212, 212, 212, 217, 217, 220, 226, 226, 232, 232, 235, 235, 244, 249, 257, 257, 259, 259, 259, 260, 260, 263, 263, 263, 269, 272, 278, 278, 298, 300, 300, 328], "ζ = 1/4*": [26, 26, 52, 62, 67, 70, 71, 78, 81, 82, 86, 87, 98, 102, 104, 110, 115, 116, 119, 123, 126, 128, 131, 132, 134, 138, 139, 141, 144, 147, 148, 155, 158, 159, 163, 163, 169, 171, 172, 177, 179, 183, 185, 187, 188, 189, 191, 192, 195, 200, 204, 206, 208, 210, 211, 215, 215, 220, 221, 231, 232, 234, 235, 237, 245, 247, 252, 253, 256, 257, 260, 260, 262, 267, 267, 268, 269, 273, 275, 280, 301, 301, 308, 326], "ζ = 1/2": [48, 48, 50, 50, 69, 69, 79, 79, 87, 87, 94, 94, 101, 101, 113, 113, 115, 115, 118, 118, 127, 127, 129, 129, 137, 137, 142, 142, 150, 150, 151, 151, 160, 160, 163, 163, 165, 165, 171, 171, 175, 175, 183, 183, 185, 185, 192, 192, 197, 197, 203, 203, 210, 210, 212, 212, 213, 213, 228, 228, 234, 234, 238, 238, 247, 247, 248, 248, 254, 254, 261, 261, 267, 267, 269, 269, 271, 271, 279, 279, 303, 303, 319, 319]}, "(ζ, ζ, 0)": {"ζ = 0": [0, 0, 0, 66, 66, 72, 72, 72, 83, 83, 83, 85, 95, 95, 107, 107, 108, 119, 119, 119, 128, 128, 128, 133, 136, 136, 140, 140, 141, 143, 154, 154, 157, 158, 158, 158, 173, 173, 176, 180, 188, 188, 188, 189, 189, 189, 189, 196, 200, 202, 202, 204, 212, 212, 212, 217, 217, 220, 226, 226, 232, 232, 235, 235, 244, 249, 257, 257, 259, 259, 259, 260, 260, 263, 263, 263, 269, 272, 278, 278, 298, 300, 300, 328], "ζ = 1/4*": [36, 46, 64, 65, 68, 70, 74, 80, 83, 85, 86, 88, 103, 103, 107, 113, 117, 118, 120, 124, 126, 127, 131, 132, 133, 138, 140, 142, 145, 147, 149, 153, 158, 160, 163, 164, 167, 169, 171, 173, 179, 180, 183, 185, 187, 188, 188, 191, 194, 195, 199, 201, 205, 206, 208, 210, 217, 220, 223, 228, 234, 235, 236, 238, 245, 247, 250, 251, 254, 257, 259, 260, 263, 266, 267, 270, 271, 272, 278, 283, 304, 305, 311, 325], "ζ = 1/2": [61, 61, 63, 63, 79, 79, 83, 83, 95, 95, 96, 96, 108, 108, 112, 112, 117, 117, 125, 125, 128, 128, 132, 132, 138, 138, 138, 138, 145, 145, 157, 157, 158, 158, 165, 165, 169, 169, 170, 170, 172, 172, 177, 177, 184, 184, 186, 186, 187, 187, 190, 190, 196, 196, 204, 204, 222, 222, 225, 225, 236, 236, 238, 238, 246, 246, 249, 249, 254, 254, 259, 259, 267, 267, 268, 268, 274, 274, 284, 284, 312, 312, 320, 320]}, "(ζ, ζ, ζ)": {"ζ = 0": [0, 0, 0, 66, 66, 72, 72, 72, 83, 83, 83, 85, 95, 95, 107, 107, 108, 119, 119, 119, 128, 128, 128, 133, 136, 136, 140, 140, 141, 143, 154, 154, 157, 158, 158, 158, 173, 173, 176, 180, 188, 188, 188, 189, 189, 189, 189, 196, 200, 202, 202, 204, 212, 212, 212, 217, 217, 220, 226, 226, 232, 232, 235, 235, 244, 249, 257, 257, 259, 259, 259, 260, 260, 263, 263, 263, 269, 272, 278, 278, 298, 300, 300, 328], "ζ = 1/4*": [52, 52, 70, 72, 73, 75, 77, 83, 83, 85, 88, 89, 106, 108, 109, 115, 118, 119, 121, 125, 127, 128, 130, 132, 135, 137, 137, 142, 146, 149, 152, 153, 154, 160, 163, 165, 166, 166, 169, 173, 177, 177, 184, 184, 185, 186, 189, 191, 192, 194, 197, 198, 199, 203, 205, 214, 215, 215, 217, 218, 236, 237, 238, 238, 245, 248, 249, 252, 254, 258, 258, 261, 262, 264, 268, 269, 274, 278, 279, 286, 307, 309, 314, 324], "ζ = 1/2": [81, 81, 81, 81, 83, 83, 83, 83, 99, 99, 99, 99, 117, 117, 117, 117, 119, 119, 119, 119, 131, 131, 131, 131, 143, 143, 143, 143, 145, 145, 145, 145, 147, 147, 147, 147, 172, 172, 172, 172, 183, 183, 183, 183, 189, 189, 189, 189, 193, 193, 193, 193, 194, 194, 194, 194, 197, 197, 197, 197, 241, 241, 241, 241, 248, 248, 248, 248, 259, 259, 259, 259, 262, 262, 262, 262, 288, 288, 288, 288, 318, 318, 318, 318]}}, "density_of_states": {"bin_width_cm-1": 20, "percent_of_modes": [0, 0, 2, 6, 7, 7, 10, 8, 10, 12, 8, 6, 9, 8, 2, 4, 1]}, "mean_frequency_cm-1": 180, "mean_frequency_by_element_cm-1": {"Ca": 171, "La": 106, "P": 215}, "debye_temperature_of_the_mean_frequency_K": 346, "widest_gap_cm-1": 9, "branch_groups": [{"branches": 80, "range_cm-1": [0, 289], "kinetic_energy_percent": {"Ca": 44, "P": 41, "La": 15}}, {"branches": 4, "range_cm-1": [298, 328], "kinetic_energy_percent": {"P": 84, "Ca": 13}}], "zero_point_energy_meV_per_atom": 33.5, "vibrational_free_energy_meV_per_atom": {"50 K": 33, "100 K": 30, "200 K": 13, "298 K": -15, "600 K": -142, "1000 K": -371}, "vibrational_entropy_J_per_K_mol_atoms": {"50 K": 2.6, "100 K": 9.7, "200 K": 22.5, "298 K": 31.5, "600 K": 48.3, "1000 K": 60.9}, "isochoric_heat_capacity_J_per_K_mol_atoms": {"50 K": 5.9, "100 K": 14.8, "200 K": 21.4, "298 K": 23.2, "600 K": 24.5, "1000 K": 24.8}, "isochoric_specific_heat_at_298_K_J_per_g_K": 0.462, "mean_on_site_force_constant_N_per_m": {"Ca": 75, "La": 114, "P": 92}, "rms_displacement_along_one_axis_at_298_K_Å": {"Ca": 0.1, "La": 0.089, "P": 0.095}, "rms_displacement_along_one_axis_at_0_K_Å": {"Ca": 0.053, "La": 0.037, "P": 0.054}}, "ground_state": {"method": "r²SCAN", "program": "dft", "energy_above_hull_meV_per_atom": 0, "magnetic_order": "none"}, "notes_on_the_results": {"notes": ["The zone's boundary is listed only where a wave doubles the cell. The softest mode there has 52% of its kinetic energy on La, 29% on Ca and 19% on P, and moves the atoms mostly across the wavevector."]}, "run_times": {"this_property": ["r²SCAN single point (28 atoms, 32 k-points): 34 s on 4 vCPUs (AMD EPYC).", "r²SCAN single point, 63 runs: from 17 s (28 atoms, 32 k-points) to 1.9 min (56 atoms, 16 k-points) on 16 vCPUs, summing to 42 min.", "r²SCAN DFPT permittivity and Born charges with their ground state (28 atoms, 3×3×3 k-mesh, further k-points of its own for the field's response): 25 s on 16 vCPUs (AMD EPYC).", "phonopy, phonon spectrum and thermal properties from given force constants (28 atoms): 3 s on 4 vCPUs (AMD EPYC).", "phonopy, phonon density of states from given force constants (28 atoms): 2 s on 4 vCPUs (AMD EPYC).", "phonopy, phonon dispersion from given force constants (28 atoms): 2 s on 4 vCPUs (AMD EPYC).", "Together these used 11 vCPU-hours."]}}